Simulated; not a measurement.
{"formula": "HfNiGe2", "space_group": "P4/nmm", "property": "optical response and colour of a metal", "method": {"name": "r²SCAN", "program": "dft", "known_error": "In our tests on 21 metals, its reflectance near 633 nm missed the measured one by 4 percentage points in the median, but by 19 to 28 in copper, TiN and AuAl₂, and in an earlier test by 38 in VN."}, "notes": ["The spectrum is that of independent particles, without local fields or spin–orbit coupling. The free electrons' damping isn't calculated, but taken as 0.1 eV. The transitions between bands are smeared by 0.1 eV, and their lifetimes, which would smooth peaks and dips, are left out.", "A reflectance is a flat surface's at normal incidence, and the colour is that of its mirror reflection in daylight. They and ε are means over polarisations. The film is free-standing and has that mean ε, and the sunlight is AM1.5G. The sphere is far smaller than the wavelength, and a value for a range is a mean over photon energy.", "The lowest plasmon is taken as the first energy at which ε₁ rises through zero with an ε₂ under 2, or under 5 if that zero is sharp. The strongest peak of energy loss can lie far higher. Over 8 eV ε₁ often grazes zero, so the plasmon can be many eV wide, and another zero could have counted. Its energy hasn't been tested against measurement."], "values": {"unscreened_plasma_energy_of_free_electrons_eV": 4.32, "least_unscreened_plasma_energy_over_polarisations_eV": 3.53, "polarisation_of_plasmon_and_onset": "across c", "lowest_plasmon_eV": 18.28, "interband_onset_eV": null, "reflectance_percent": {"450 nm": 49, "550 nm": 56, "633 nm": 58, "650 nm": 59}, "permittivity_at_633_nm": {"ε1": -5.0, "ε2": 19}, "interband_ε2": {"0.5 eV": 90, "0.75 eV": 63, "1 eV": 57, "1.25 eV": 35, "1.5 eV": 25, "2 eV": 19, "3 eV": 13, "5 eV": 10}, "plasmonic_quality_−ε1/ε2_at_633_nm": 0.26, "colour_CIELAB": {"L*": 79, "a*": 1, "b*": 6, "C*": 6}, "sunlight_absorbed_by_an_opaque_piece_percent": 37, "daylight_through_a_10_nm_film_percent": 25, "width_of_hyperbolic_range_eV": 0.0, "absorption_of_a_small_sphere_in_water_um2_per_um3": {"400 to 700 nm": 16, "700 to 1350 nm": 4.3}, "mean_interband_ε2_from_800_to_2500_nm": 51}, "structure": {"origin_choice": 2, "cell": {"a": 3.792, "c": 8.782}, "sites": [["Hf", "2c", 0.25, 0.25, 0.2545], ["Ni", "2a", 0.75, 0.25, 0], ["Ge", "2b", 0.75, 0.25, 0.5], ["Ge", "2c", 0.25, 0.25, 0.8385]], "relaxed_in": "r²SCAN", "starting_structure": "a calculated one from the Alexandria database"}, "ground_state": {"method": "r²SCAN", "program": "dft", "energy_above_hull_meV_per_atom": 90, "magnetic_order": "none"}, "notes_on_the_results": {"notes": ["The free electrons' plasma energy is 4.32 eV (4.7 across c and 3.5 along c). The plasmon is given for light polarised across c, where the crystal conducts best. That polarisation's ε₁ first rises through zero at 4.01 eV, but with an ε₂ of 10 that is too damped to count as a plasmon. The lowest zero that is sharp, or has little loss, is the plasmon at 18.28 eV.", "For light polarised across c, the ε₂ of the transitions between bands is already over 1 at 0.3 eV, the lowest energy that is looked at, so no onset is given. A clear window, in which it stays under 1 just above the plasmon, is looked for only where the plasmon lies under 5 eV.", "At 633 nm, depending on the polarisation, it reflects 61% across c and 53% along c, a contrast of 8 points.", "The absorption of a small sphere of it in water has no strong, clear peak between 0.5 and 5 eV, but rises to 46 μm² per μm³ by 5 eV. The sphere's plasmon needs ε₁ near −3.5 and a small ε₂.", "From 2.31 eV to 4.00 eV, ε₁ is negative for one polarisation and positive for another, and that is the widest of several such stretches. But to count as hyperbolic it has to be larger in size than ε₂ in both, and no such range is 0.05 eV wide. Within that stretch it comes nearest at 2.56 eV, where ε is −3.2 + 15i across c and 2.9 + 14i along c."]}, "run_times": {"this_property": ["r²SCAN single point with independent-particle optics (8 atoms, 486 k-points, 133 bands, k·p interpolation between the k-points): 2.0 min on 4 vCPUs (AMD EPYC)."]}}